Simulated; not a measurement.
{"formula": "CoPt3", "space_group": "Pmm2", "property": "orbital make-up of the electronic states", "method": {"name": "r²SCAN, with Löwdin's projections of the states", "program": "our DFT code", "known_error": "In our tests on 61 crystals, our DFT code and VASP agreed within 0.05 eV on a centre and 1 point on a share nine times in ten, but another choice of orbitals often changes a share by 10 to 60% of itself, and typically moves a centre by 0.1 eV, or by 0.3 for an early metal's d and 0.7 for a metal's p."}, "notes": ["Our DFT code projects the states on free atoms' orbitals, made orthogonal by Löwdin's method, and our own script averages over energy, so counts and shares are approximate.", "A shell's centre is the mean energy of the middle 80% of its filled states, over all its element's atoms, and its marks are the means around their 10% and 90% points. Its count includes its share of the bonds, so a formally empty shell has one too.", "Energies are from the Fermi level, and states are counted down to −12 eV. A shell may have gaps between its marks, so its centre is a mean and needn't be a level. Weight in a distant band can pull a mark far out, and the centre too.", "Densities of states are of both spins, and are converged to about 5%, except beside narrow peaks and in dips. Those at the Fermi level are averaged over about 0.1 eV, so beside a steep edge they take in its tail.", "The rest of the states lies in shells that aren't named, such as most elements' outer s, or in no orbital, as between the atoms. Most metals' empty p shells aren't projected on, so their neighbours' counts and shares take in part of that weight.", "These states are calculated without spin–orbit coupling, which would split Pt 5d.", "The remaining notes are on the crystal's structure and ground state.", "r²SCAN puts the magnetic metals Cr, Fe and Co too low in energy beside many of their compounds, so one that has been made can seem unstable, most of all where that element is among its competing phases.", "r²SCAN can give a metal moments that are too large, or that the real one lacks, and can choose the wrong order."], "caution": "The crystal's structure or ground state is in some doubt; see the notes after the results.", "structure": {"cell": {"a": 2.744, "b": 4.507, "c": 4.716}, "sites": [["Co", "1a", 0, 0, 0], ["Pt", "1b", 0, 0.5, 0.3247], ["Pt", "1c", 0.5, 0, 0.4922], ["Pt", "1d", 0.5, 0.5, 0.8299]], "relaxed_in": "r²SCAN", "starting_structure": "a calculated one from the Alexandria database"}, "values": {"filled_shells": {"Co 3d": {"electrons_per_atom": 7.6, "centre_eV": -2.89, "lower_mark_eV": -5.1, "upper_mark_eV": -0.6}, "Pt 5d": {"electrons_per_atom": 9.0, "centre_eV": -3.59, "lower_mark_eV": -6.3, "upper_mark_eV": -0.9}}, "states_at_the_fermi_level_per_eV_per_atom": 1.06, "mean_states_per_eV_per_atom_in_ranges_from_the_fermi_level": {"−1.5 to 0 eV": 1.24, "−0.3 to 0 eV": 1.13, "0 to 0.3 eV": 0.84, "0 to 1.5 eV": 0.78}, "shares_at_the_fermi_level_percent": {"Pt 5d": 61, "Co 3d": 31, "the rest": 8}, "states_at_the_fermi_level_per_eV_per_atom_of_its_element": {"Co 3d": 1.3, "Pt 5d": 0.86}}, "ground_state": {"method": "r²SCAN", "program": "our DFT code", "energy_above_hull_meV_per_atom": 102, "magnetic_order": "ferromagnetic", "kind_of_order_is_decided_in_this_method": false}, "notes_on_the_results": {"notes": ["Within 1.5 eV of the Fermi level the density of states, per eV and atom and averaged over about 0.1 eV, is highest (1.75) at −1.35 eV. Within 1.5 eV of the Fermi level it is lowest (0.33) at the upper end of that range.", "The remaining notes are on the crystal's structure and ground state.", "The crystal lies 102 meV per atom above another structure of this formula, a measured one (COD 1524398) in space group Pm-3m.", "The magnetic order is undecided, since the lowest states are too close to rank with confidence."]}, "run_times": {"this_property": ["Our DFT code, r²SCAN single point with density of states (4 atoms, 832 k-points, 5,040-point k-mesh for the density of states, spin-polarised): 1.7 min on 16 vCPUs (Intel Xeon)."]}}